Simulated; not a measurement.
{"formula": "C7H11N3O2S", "space_group": "P-1", "property": "electric field gradients and quadrupole couplings", "method": {"name": "r²SCAN+rVV10", "program": "dft", "known_error": "In our tests on 74 crystals, 83 quadrupole couplings of various elements lay typically 10% from the measured ones, and within 25% four times in five, though small ones can be far off."}, "notes": ["The gradients are for atoms at rest. Vzz is the tensor's principal value of largest size. A coupling is the size of eQVzz/h, for the isotope's tabulated quadrupole moment Q (Stone, IAEA, INDC(NDS)-0833, 2021). A site's number counts its element's sites in the structure's order.", "Our tests had no ²H, and no ¹⁴N in a molecule. Where water or a CH₃, NH₃ or NH₄ group turns, a measured coupling is an average, and can be far smaller.", "The remaining notes are on the crystal's structure and ground state.", "In a crystal of molecules, the gap in r²SCAN+rVV10 was typically 35 to 45% narrower than by G₀W₀ in our tests."], "structure": {"cell": {"a": 6.929, "b": 7.306, "c": 9.777, "alpha": 81.76, "beta": 73.12, "gamma": 64.35}, "sites": [["C", "2i", 0.0505, 0.2396, 0.3837], ["C", "2i", 0.1192, 0.2238, 0.2317], ["C", "2i", 0.1529, 0.2066, 0.9502], ["C", "2i", 0.1587, 0.7407, 0.5235], ["C", "2i", 0.2373, 0.2291, 0.4209], ["C", "2i", 0.3555, 0.6852, 0.1383], ["C", "2i", 0.3807, 0.6993, 0.2834], ["H", "2i", 0.0828, 0.1735, 0.8757], ["H", "2i", 0.1354, 0.285, 0.6305], ["H", "2i", 0.1718, 0.3487, 0.9201], ["H", "2i", 0.2269, 0.8263, 0.1113], ["H", "2i", 0.3122, 0.0817, 0.9526], ["H", "2i", 0.3133, 0.5585, 0.135], ["H", "2i", 0.4075, 0.2538, 0.5473], ["H", "2i", 0.4097, 0.8329, 0.2903], ["H", "2i", 0.4513, 0.8039, 0.7131], ["H", "2i", 0.5089, 0.6631, 0.0572], ["H", "2i", 0.5134, 0.5633, 0.3125], ["O", "2i", 0.1735, 0.7199, 0.3859], ["O", "2i", 0.3122, 0.7414, 0.5625], ["N", "2i", 0.2716, 0.2323, 0.5489], ["N", "2i", 0.3254, 0.2042, 0.1794], ["N", "2i", 0.3945, 0.2066, 0.2976], ["S", "2i", 0.0427, 0.7708, 0.8773]], "relaxed_in": "r²SCAN+rVV10", "starting_structure": "a measured one from the Crystallography Open Database"}, "values": {"sites": {"C1": {"Vzz_1e21_V_per_m2": -1.13, "asymmetry": 0.29}, "C2": {"Vzz_1e21_V_per_m2": -1.26, "asymmetry": 0.72}, "C3": {"Vzz_1e21_V_per_m2": 2.99, "asymmetry": 0.1}, "C4": {"Vzz_1e21_V_per_m2": -3.21, "asymmetry": 0.77}, "C5": {"Vzz_1e21_V_per_m2": -2.12, "asymmetry": 0.7}, "C6": {"Vzz_1e21_V_per_m2": 0.9, "asymmetry": 0.3}, "C7": {"Vzz_1e21_V_per_m2": 5.07, "asymmetry": 0.08}, "H1": {"Vzz_1e21_V_per_m2": 2.82, "asymmetry": 0.06, "isotope": "2H", "quadrupole_coupling_size_MHz": 0.195, "highest_NQR_line_MHz": 0.149}, "H2": {"Vzz_1e21_V_per_m2": 3.77, "asymmetry": 0.16, "isotope": "2H", "quadrupole_coupling_size_MHz": 0.26, "highest_NQR_line_MHz": 0.206}, "H3": {"Vzz_1e21_V_per_m2": 2.74, "asymmetry": 0.04, "isotope": "2H", "quadrupole_coupling_size_MHz": 0.189, "highest_NQR_line_MHz": 0.144}, "H4": {"Vzz_1e21_V_per_m2": 2.79, "asymmetry": 0.03, "isotope": "2H", "quadrupole_coupling_size_MHz": 0.193, "highest_NQR_line_MHz": 0.146}, "H5": {"Vzz_1e21_V_per_m2": 2.69, "asymmetry": 0.05, "isotope": "2H", "quadrupole_coupling_size_MHz": 0.186, "highest_NQR_line_MHz": 0.142}, "H6": {"Vzz_1e21_V_per_m2": 2.75, "asymmetry": 0.03, "isotope": "2H", "quadrupole_coupling_size_MHz": 0.19, "highest_NQR_line_MHz": 0.144}, "H7": {"Vzz_1e21_V_per_m2": 3.31, "asymmetry": 0.19, "isotope": "2H", "quadrupole_coupling_size_MHz": 0.229, "highest_NQR_line_MHz": 0.182}, "H8": {"Vzz_1e21_V_per_m2": 2.68, "asymmetry": 0.07, "isotope": "2H", "quadrupole_coupling_size_MHz": 0.185, "highest_NQR_line_MHz": 0.142}, "H9": {"Vzz_1e21_V_per_m2": 3.45, "asymmetry": 0.17, "isotope": "2H", "quadrupole_coupling_size_MHz": 0.238, "highest_NQR_line_MHz": 0.189}, "H10": {"Vzz_1e21_V_per_m2": 2.78, "asymmetry": 0.04, "isotope": "2H", "quadrupole_coupling_size_MHz": 0.192, "highest_NQR_line_MHz": 0.146}, "H11": {"Vzz_1e21_V_per_m2": 2.61, "asymmetry": 0.06, "isotope": "2H", "quadrupole_coupling_size_MHz": 0.18, "highest_NQR_line_MHz": 0.138}, "O1": {"Vzz_1e21_V_per_m2": 15.3, "asymmetry": 0.49, "isotope": "17O", "quadrupole_coupling_size_MHz": 9.49, "highest_NQR_line_MHz": 2.73}, "O2": {"Vzz_1e21_V_per_m2": -12.9, "asymmetry": 0.44, "isotope": "17O", "quadrupole_coupling_size_MHz": 7.96, "highest_NQR_line_MHz": 2.31}, "N1": {"Vzz_1e21_V_per_m2": -8.65, "asymmetry": 0.35, "Vzz_axis": "at 81° to the line to its nearest atom, an H", "isotope": "14N", "quadrupole_coupling_size_MHz": 4.28, "highest_NQR_line_MHz": 3.58}, "N2": {"Vzz_1e21_V_per_m2": 9.26, "asymmetry": 0.68, "Vzz_axis": "at 56° to its shortest bond (to C)", "isotope": "14N", "quadrupole_coupling_size_MHz": 4.58, "highest_NQR_line_MHz": 4.21}, "N3": {"Vzz_1e21_V_per_m2": -8.52, "asymmetry": 0.52, "Vzz_axis": "at 90° to the line to its nearest atom, an H", "isotope": "14N", "quadrupole_coupling_size_MHz": 4.21, "highest_NQR_line_MHz": 3.71}, "S": {"Vzz_1e21_V_per_m2": -23.5, "asymmetry": 0.79, "isotope": "33S", "quadrupole_coupling_size_MHz": 39.5, "highest_NQR_line_MHz": 21.7}}}, "ground_state": {"method": "r²SCAN+rVV10", "program": "dft", "energy_above_hull_meV_per_atom": 194, "magnetic_order": "none"}, "notes_on_the_results": {"notes": ["By Löwdin's projections, N1's p orbital along the axis of Vzz holds 1.70 electrons, and the two across it 1.28 each on average; N2's p orbital along the axis of Vzz holds 0.97 electrons, and the two across it 1.42 each on average; N3's p orbital along the axis of Vzz holds 1.58 electrons, and the two across it 1.18 each on average. These counts move charge from anions to cations, so they compare only between sites with like neighbours, and to about 0.03 electron. In our tests such counts followed large changes of a gradient, but not always those of about 10%.", "The remaining notes are on the crystal's structure and ground state.", "Its volume ends 8% smaller than in the measured structure from which it began. The calculation leaves out thermal and zero-point expansion."]}, "run_times": {"this_property": ["r²SCAN+rVV10 single point with electric field gradients (48 atoms, 120 k-points): 23 s on 16 vCPUs (AMD EPYC).", "r²SCAN+rVV10 single point (48 atoms, 120 k-points): 27 s on 16 vCPUs (AMD EPYC).", "Together these used 13 vCPU-minutes."]}}